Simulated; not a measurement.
{"film": "amorphous InGaZnO₄", "defect": "one H in an oxygen vacancy", "method": "Plane-wave PAW DFT in VASP 6.6.1, with the potentials In_d, Ga_d_GW, Zn, O and H, at 450 eV, in a periodic amorphous cell of about 72 metal atoms, made self-consistent at the one k-point (¼, ¼, ¼). Each run begins with a rough one in PBEsol, which in a charged cell gives a BRMIX warning, as it starts from neutral atoms. Every run is a single point at a structure that r²SCAN relaxed in our DFT code, in a cell that a learned potential had quenched. A defect's structure is a minimum from a search about one site. It needn't be the lowest there, nor its charge the stable one. The cell has one defect for about 100 O, and a uniform background cancels any charge. Its O are matched to the perfect film's by the least movement, which also names any vacant site, and a distance from the defect is from the nearest of that site and its H. r²SCAN and LAK are meta-GGAs, and HSE06 is a screened hybrid. A shift is a core electron's binding energy, as XPS sees it, less its element's mean in the perfect cell. An initial-state shift has no hole, and is that of the depth of r²SCAN's 1s level, for the metals too. A shift with the hole comes from the cost in total energy of taking an electron from one atom's O 1s, In 3d, Ga 2p or Zn 2p shell and out of the cell, while the valence electrons relax, without spin, and the atoms and the other core electrons are held. That cost less the 1s level's depth is set against its mean over eight O, or two atoms of that metal, drawn at random from the perfect cell, and the difference is added to the initial-state shift. A defect's cell is aligned with the perfect one on the levels of the half of the atoms that lie furthest from the defect. The atoms described are any hydroxyl's O, the nearest metal to any H on metal and, where electrons are trapped, the nearby metal or pair of metals whose spheres gain most s electrons in r²SCAN. Beside an H, those must also match the metals that hold the electrons in our DFT code. If that leaves no O or no metal, the most changed one is added, which is that within 4 Å whose 1s level the defect moves most, up or down. In, Ga and Zn count as bonded to O within 2.65, 2.35 and 2.5 Å, and to H within 2.45, 2.2 and 2.25, and H to O within 1.3.", "film's_making": "The film is modelled by 8 cubic, periodic and stoichiometric cells of 168 atoms, with no surface and no hydrogen of their own. A learned potential cooled each from a melt, at 10 K/ps from 1,900 to 700 K, at no pressure. r²SCAN relaxed the cells to zero pressure, though a cube keeps a shear stress of about 1 GPa, and aged them: it put a vacancy (neutral, and +2) or a proton at each O, or a hydride beside each metal atom, relaxed, undid that and relaxed again, and kept any form that was over 0.04 eV lower with no O–O or metal–metal bond. A wider search can still find lower ones. A sputtered or ALD film isn't made so, and its structure may differ.", "known_errors": "An initial-state shift can have the wrong sign beside a defect: in our first 450 or so defects, r²SCAN's hole added 0.4 to 1.0 eV at a hydroxyl, and took 0.3 to 1.0 eV from a metal with trapped electrons, 0.2 ± 0.1 from a hydride's metal and 0.1 ± 0.2 from an O beside a vacancy. Beside a charged defect that was alone, with no free carriers, the shifts would be roughly 0.2 eV higher for each positive charge and lower for each negative one, which can be 100% of them, and that isn't added. The few drawn atoms leave the zero of the shifts with a hole unsure by about 0.04 eV, or 8% of a shift of 0.5 eV. In five defects' cells, a cutoff of 600 eV or four k-points moved r²SCAN's shifts by at most 0.01 eV, or 2% of their mean size. Between gases, such shifts were within about 5% of those of PySCF with all electrons, though each metal had only two or three gases. No larger cell was tried, and no second code has repeated a film.", "lab_check": "Against hydroxyls' measured O 1s shifts in eight crystalline hydroxides and oxyhydroxides, r²SCAN's were 14% (0.16 eV) off on average, mostly too small, which passes our bar of 25%. LAK's and HSE06's were 12% off. In amorphous InGaZnO₄, ZnGa₂O₄ and ZnAl₂O₄, seven separations of O 1s from a metal's line, less the same in that metal's own oxide, were 92% (0.23 eV) off in r²SCAN, which misses that bar, though the sources themselves scatter by 0.1 to 0.3 eV. The shifts of metal–metal bonds in GaSe and InSe had the right sign and were 33% too small, but are too few for a test. No shift at a vacancy or a hydride was checked.", "series": "XPS shifts: single H atoms in oxygen vacancies in amorphous InGaZnO₄", "cell": {"name": "cell 1, site 157", "atoms_with_no_defect": "In24 Ga24 Zn24 O96", "side_Å": 12.93, "film's_density_g/cm³": 5.84}, "charge": "−1", "hydrogen_is": "H on metal", "metals_about_the_vacant_site_in_the_perfect_film": "GaZn2", "atoms_within_4_Å_of_the_defect_or_described_below,_by_their_numbers_in_this_cell,_xyz_in_Å": "the vacant site: 0.07 -0.55 0.28; H 167: 0.00 0.00 0.00; Ga 47: -0.63 -0.01 -1.48; Zn 62: -0.03 1.29 1.32; Zn 64: 1.73 -1.36 0.02; O 91: -2.40 -1.11 0.55; Ga 26: 0.79 -2.59 1.75; O 87: 0.63 0.89 -2.44; O 106: 1.04 2.46 0.21; O 123: -0.74 -1.74 -2.06; O 139: -1.86 1.91 0.75; O 146: 2.83 0.12 -0.29; O 138: -0.75 0.24 2.93; Zn 48: 2.03 1.62 -1.28; Zn 58: -1.76 -1.37 2.40; O 107: -2.34 0.60 -1.71; Ga 34: -2.96 0.58 0.03; O 99: -0.96 -3.09 2.10; In 5: -2.19 -2.75 -0.74; O 124: 1.79 1.35 2.66; O 95: 2.27 -2.86 -1.30; Zn 54: 1.15 -0.18 3.67; Zn 60: 3.30 1.04 1.44; O 148: 1.38 -2.09 3.47; O 132: -0.73 -4.23 -0.87", "about_this_form": ["A wider search in r²SCAN has since found a lower form at this site and charge.", "Its H is bonded as at charge +1, and metals nearby trap the two further electrons. Except in Ga-rich films with no In, such forms nearly always lie over their site's form at +1 in HSE06, even with the Fermi level at the conduction edge.", "The film doesn't go back once this defect is undone, so its changes include a lasting rearrangement."], "atoms": [{"line": "O 1s of atom 95", "is": "the most changed O within 4 Å", "neighbours_(and_how_many_O_each_metal_has)": "Ga at 1.87 Å (4 O), Zn at 2.07 Å (2 O), In at 2.16 Å (5 O), Zn at 2.17 Å (4 O)", "from_the_defect_Å": 3.56, "in_the_perfect_film": "Ga at 1.90 Å (4 O), Zn at 1.93 Å (3 O), Zn at 2.14 Å (4 O), In at 2.19 Å (5 O)", "moved_from_there_Å": 0.13, "initial-state_shift_in_r²SCAN_eV": 0.57, "of_which_the_change_from_the_perfect_film_eV": -0.33, "shift_with_the_hole_eV": {"r²SCAN": 0.42, "LAK": 0.41, "HSE06": 0.44}}, {"line": "Ga 2p of atom 47", "is": "the nearest metal to an H on metal", "neighbours": "O at 1.82, 1.83 and 1.84 Å; H at 1.60 Å; nearest metal Ga at 2.84 Å", "from_the_defect_Å": 1.6, "in_the_perfect_film": "O at 1.83, 1.83, 1.85 and 1.86 Å; nearest metal Ga at 2.83 Å", "moved_from_there_Å": 0.19, "initial-state_shift_in_r²SCAN_eV": 0.1, "of_which_the_change_from_the_perfect_film_eV": 0.25, "shift_with_the_hole_eV": {"r²SCAN": -0.09, "LAK": -0.1, "HSE06": -0.08}}, {"line": "Ga 2p of atom 26", "is": "a metal with a share of the trapped electrons", "neighbours": "O at 1.86, 1.88 and 1.97 Å; nearest metal Zn at 2.32 Å", "from_the_defect_Å": 2.62, "in_the_perfect_film": "O at 1.83, 1.84, 1.85 and 1.87 Å; nearest metal Zn at 2.94 Å", "moved_from_there_Å": 2.21, "s_electrons_gained_in_r²SCAN": 0.13, "initial-state_shift_in_r²SCAN_eV": -0.05, "of_which_the_change_from_the_perfect_film_eV": -0.2, "shift_with_the_hole_eV": {"r²SCAN": -0.42, "LAK": -0.46, "HSE06": -0.45}}, {"line": "Zn 2p of atom 64", "is": "a metal with a share of the trapped electrons", "neighbours": "O at 1.87 and 2.07 Å; H at 2.20 Å; nearest metal Ga at 2.32 Å", "from_the_defect_Å": 1.87, "in_the_perfect_film": "O at 1.89, 1.89 and 1.93 Å; nearest metal Ga at 2.88 Å", "moved_from_there_Å": 0.24, "s_electrons_gained_in_r²SCAN": 0.12, "initial-state_shift_in_r²SCAN_eV": 1.21, "of_which_the_change_from_the_perfect_film_eV": 0.4, "shift_with_the_hole_eV": {"r²SCAN": 0.45, "LAK": 0.4, "HSE06": 0.38}}], "other_atoms_within_4_Å": {"columns": "the atom (and its neighbours), its distance from the defect in Å, its initial-state shift in r²SCAN, and the change in that from the perfect film, in eV", "rows": ["Zn 62 (4 O and 1 H, was 5 O) 1.85 0.68 0.81", "O 91 (InGaZn) 2.55 -0.18 0.06", "O 87 (Ga2Zn) 2.67 0.31 -0.06", "O 106 (GaZn2) 2.68 -0.34 0.07", "O 123 (InGaZn) 2.75 -0.10 0.17", "O 139 (Ga2Zn) 2.77 0.09 0.20", "O 146 (Zn4) 2.85 -0.10 0.14", "O 138 (InZn3) 2.88 0.60 0.28", "Zn 48 (4 O) 2.89 -0.35 0.04", "Zn 58 (4 O) 2.91 0.00 0.07", "O 107 (Ga2Zn) 2.96 0.05 0.02", "Ga 34 (4 O) 3.02 -0.12 0.05", "O 99 (Ga2Zn) 3.29 -0.04 -0.14", "In 5 (5 O) 3.31 0.04 0.11", "O 124 (InZn3) 3.48 0.42 0.21", "Zn 54 (4 O) 3.58 0.35 0.09", "Zn 60 (4 O) 3.74 0.20 0.19", "O 148 (Ga2Zn) 3.77 -0.12 -0.32", "O 132 (In2Ga) 3.93 -0.29 0.09"]}, "initial-state_shifts_in_r²SCAN_of_the_cell's_95_O": {"mean_change_from_the_perfect_film_of_the_13_within_4_Å_eV": 0.03, "greatest_eV": {"here": 0.79, "at_the_same_sites_in_the_perfect_film": 0.9}, "number_over_+0.8_eV": {"here": 0, "at_the_same_sites_in_the_perfect_film": 1}}, "rough_addition_to_the_shifts_beside_the_defect_if_it_were_alone,_with_no_background_or_free_carriers,_as_a_point_charge_in_the_film's_calculated_static_permittivity_eV": -0.2, "mean_seconds_for_one_hole_on_16_vCPUs,_with_the_last_two_starting_from_r²SCAN's_orbitals": {"the start in PBEsol": 274, "r²SCAN": 455, "LAK": 548, "HSE06": 2862}, "run_times": ["r²SCAN ground state, with core levels and field gradients, in VASP, 2 runs (168 atoms): 577 to 670 s each on 16 vCPUs (AMD EPYC).", "single points with a core hole in r²SCAN, then LAK, then HSE06, in VASP, 4 runs (168 atoms): 2,826 to 5,160 s each on 16 vCPUs (AMD EPYC, Intel Xeon).", "LAK ground state, with core levels and field gradients, in VASP (168 atoms): 922 s on 16 vCPUs (AMD EPYC).", "HSE06 ground state, with core levels and field gradients, in VASP (168 atoms): 3,196 s on 16 vCPUs (AMD EPYC)."]}